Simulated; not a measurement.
{"formula": "Mg6Ag10Ga", "space_group": "P-31m", "property": "electric field gradients and quadrupole couplings", "method": {"name": "r²SCAN", "program": "dft", "known_error": "In our tests on 74 crystals, 83 quadrupole couplings of various elements lay typically 10% from the measured ones, and within 25% four times in five, though small ones can be far off."}, "notes": ["The gradients are for atoms at rest. Vzz is the tensor's principal value of largest size. A coupling is the size of eQVzz/h, for the isotope's tabulated quadrupole moment Q (Stone, IAEA, INDC(NDS)-0833, 2021). A site's number counts its element's sites in the structure's order."], "caution": "Some of these results are doubtful; see the notes after them.", "values": {"sites": {"Mg": {"Vzz_1e21_V_per_m2": 0.66, "asymmetry": 0.05, "isotope": "25Mg", "quadrupole_coupling_size_MHz": 3.16, "highest_NQR_line_MHz": 0.946}, "Ag1": {"Vzz_1e21_V_per_m2": -5.34, "asymmetry": 0.0}, "Ag2": {"Vzz_1e21_V_per_m2": -1.64, "asymmetry": 0.0}, "Ag3": {"Vzz_1e21_V_per_m2": -2.98, "asymmetry": 0.66}, "Ga": {"Vzz_1e21_V_per_m2": 4.38, "asymmetry": 0.0, "Vzz_axis": "along c", "isotope": "69Ga", "quadrupole_coupling_size_MHz": 18.1, "highest_NQR_line_MHz": 9.05}}}, "structure": {"cell": {"a": 7.936, "c": 5.647}, "sites": [["Mg", "6k", 0.3521, 0, 0.1815], ["Ag", "2c", "1/3", "2/3", 0], ["Ag", "2d", "1/3", "2/3", 0.5], ["Ag", "6k", 0.2985, 0, 0.6684], ["Ga", "1a", 0, 0, 0]], "relaxed_in": "r²SCAN", "starting_structure": "a calculated one from the Alexandria database"}, "ground_state": {"method": "r²SCAN", "program": "dft", "energy_above_hull_meV_per_atom": 72, "magnetic_order": "none"}, "notes_on_the_results": {"notes": ["By Löwdin's projections, Ga's p orbital along the axis of Vzz holds 0.97 electrons, and the two across it 1.14 each on average. These counts move charge from anions to cations, so they compare only between sites with like neighbours, and to about 0.03 electron. In our tests an imbalance of under 0.2 electron followed the gradient poorly.", "At Mg, Ag1, Ag2 and Ag3, a coarser mesh of k-points may change the gradient by up to a quarter, or by 0.04 × 10²¹ V/m² where it is small."]}, "run_times": {"this_property": ["r²SCAN single point with electric field gradients, 2 runs (17 atoms): 7 s (324 k-points) and 30 s (704 k-points) on 16 vCPUs.", "r²SCAN single point (17 atoms, 324 k-points): 28 s on 16 vCPUs (Intel Xeon).", "Together these used 17 vCPU-minutes."]}}